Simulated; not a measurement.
{"formula": "BaY2F8", "space_group": "C2/m", "property": "refractive index and optical absorption", "method": {"name": "r²SCAN by independent particles, moved to HSE06's gap, without excitons, local fields, phonons or spin–orbit coupling", "program": "dft", "known_error": "In our tests on 54 crystals with direct gaps over 1.2 eV, it missed the refractive index measured below the gap by 3% on average, while Abbe numbers were about a quarter too high, and absorption near the edge was often only half the measured."}, "notes": ["The onsets rest on HSE06's gap, which is too narrow in such halides, and leave out excitons, which lower a real edge and so take back part of that error. In our tests on five, that gap lay from 1.5 eV under the measured edge of absorption to 0.3 above it.", "The remaining notes are on the crystal's structure and ground state.", "The gap of a halide in r²SCAN is typically 25 to 35% too narrow, by our tests."], "structure": {"cell": {"a": 6.979, "b": 10.497, "c": 4.267, "beta": 99.88}, "sites": [["Ba", "2a", 0, 0, 0], ["Y", "4h", 0, 0.3239, 0.5], ["F", "4g", 0, 0.2587, 0], ["F", "4i", 0.3913, 0, 0.2216], ["F", "8j", 0.1873, 0.1398, 0.5629]], "relaxed_in": "r²SCAN", "starting_structure": "a calculated one from the Materials Project"}, "values": {"refractive_index_at_long_wavelengths": 1.54, "electronic_permittivity": 2.38, "refractive_index_at_589_nm": 1.55, "refractive_index_at_589_nm_by_polarisation": {"at 35° from c": 1.54, "at 25° from a": 1.55, "along b": 1.56}, "birefringence_at_long_wavelengths": 0.018, "birefringence_at_589_nm": 0.019, "abbe_number": 100, "onset_of_direct_absorption_at_1_per_μm_eV": 9.69, "onset_above_band_gap_eV": 0.19, "onset_of_direct_absorption_at_10_per_μm_eV": 10.51, "direct_absorption_at_589_nm_per_μm": 0, "efficiency_of_an_ideal_solar_cell_0.5_μm_thick_by_direct_absorption_percent": 0.0}, "measured": ["Measured: refractive index 1.51 (monoclinic, at 1000 nm, average over directions)."], "ground_state": {"method": "r²SCAN", "program": "dft", "energy_above_hull_meV_per_atom": 0, "magnetic_order": "none"}, "notes_on_the_results": {"notes": ["Every transition is moved up by 1.50 eV, which makes the least direct gap 9.58 eV, as in HSE06. The band gap in HSE06 is 9.50 eV, and without phonons nothing is absorbed between the two.", "The transition across r²SCAN's least direct gap, at Γ, is weak: its Kane energy 2|p|²/m is 0.62 eV, as a mean over polarisations. The first transition at that point whose mean Kane energy is 1 eV or more lies 0.99 eV higher.", "Some polarisation reaches 1 per μm at 9.60 eV, and at 10.26 eV all of them do, a spread of 0.66 eV. The first polarisation lies at 32° from c and the last at 31° from a, 79° apart.", "Up to 17 eV, the mean ε₂, smoothed, has a peak of 4.6 at 12.5 eV."]}, "run_times": {"this_property": ["HSE06 single point with band energies (11 atoms, 36 k-points, bands at 6 k-points): 12 s on 16 vCPUs (AMD EPYC).", "r²SCAN single point with independent-particle optics, 2 runs (11 atoms, 120 k-points): 14 s (1 k-point for the optics, 43 empty bands) and 2.8 min (56 empty bands) on 4 vCPUs (AMD EPYC).", "Together these used 15 vCPU-minutes."]}}